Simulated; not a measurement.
{"formula": "SrLa2S2F4", "space_group": "I4/mmm", "property": "lattice thermal conductivity", "of": {"temperature_K": 300}, "method": {"name": "the phonons' Boltzmann equation with three-phonon, four-phonon and isotope scattering, and wave-like tunnelling between branches, on forces from r²SCAN", "program": "The DFT code, phono3py 4.13 and FourPhonon 1.3, with our own scripts for the force constants", "known_error": "In our test of r²SCAN near 300 K on 7 crystals with such strongly damped phonons, it was typically a factor of 1.4 from the measured value, and mostly too low."}, "notes": ["The crystal is taken as perfectly ordered, and any mixing of its elements on one kind of site, as in a solid solution, would usually lower the conductivity, and greatly if their masses differ widely.", "The conductivity is a mean over directions, for the perfect lattice as it is at 0 K, whether or not that survives to this temperature.", "The force constants were fitted to the forces in 86 randomly displaced supercells, with Born charges found by perturbation theory with r²SCAN.", "The strongest bonds set the cubic forces' share, which says little of a loosely held atom.", "The carriers' medians are weighted by the heat that each mode carries, and that of the free path needn't be the product of the other two. These medians follow whichever modes still carry the heat, so more scattering can raise them.", "Branches are counted from the lowest at each wavevector.", "The phonons' mesh has 1,014 wavevectors, and a listed mode's share of the heat is that of all its equivalent wavevectors together. The modes nearest Γ also stand for the longer waves that the mesh misses, so their shares, and those of the lowest frequencies, depend on the mesh.", "Tunnelling between branches is in the conductivity, and is left out of the shares of the heat and of the medians.", "Wavevectors q are in the reciprocal axes of the conventional cell.", "The remaining notes are on the crystal's structure and ground state.", "The gap in r²SCAN is typically 20 to 30% too narrow, by our tests."], "caution": "Some of these results are doubtful; see the notes after them.", "structure": {"cell": {"a": 4.062, "c": 19.747}, "sites": [["Sr", "2a", 0, 0, 0], ["La", "4e", 0, 0, 0.345], ["S", "4e", 0, 0, 0.1966], ["F", "8g", 0, 0.5, 0.0726]], "relaxed_in": "r²SCAN", "starting_structure": "a calculated one, made by putting other elements into a structure from the Materials Project or the Crystallography Open Database and relaxing it with the learned potential PET-OMat"}, "values": {"conductivity_W_per_m_K": 3.8, "conductivity_by_axis_W_per_m_K": {"a": 4.1, "b": 4.1, "c": 3.2}, "isotopically_pure_conductivity_W_per_m_K": 3.8, "conductivity_in_100_nm_grains_W_per_m_K": 2.8, "conductivity_by_axis_within_one_100_nm_grain_W_per_m_K": {"a": 3.1, "b": 3.1, "c": 2.3}, "frequency_below_which_heat_is_carried_in_100_nm_grains_cm-1": {"50%": 75, "90%": 178}, "percent_of_heat_by_the_lowest_three_branches_in_100_nm_grains": 57, "lattice_thermal_diffusivity_mm2_per_s": 1.8, "isochoric_heat_capacity_MJ_per_m3_K": 2.09, "heat_carriers": {"median_free_path_nm": 25, "median_speed_km_per_s": 2.8, "median_lifetime_ps": 7.5, "percent_of_heat_capacity_that_carries_half_the_heat": 1.0}, "frequency_below_which_heat_is_carried_cm-1": {"50%": 59, "90%": 147}, "percent_of_heat_by_frequency_cm-1": {"0 to 25": 10, "25 to 50": 33, "50 to 75": 20, "75 to 100": 14, "100 to 125": 8, "125 to 150": 5, "150 to 175": 2, "175 to 200": 2, "200 to 225": 1, "over 225": 4}, "percent_of_heat_by_branch": {"1": 22, "2": 21, "3": 25, "4": 6, "5": 7, "6": 4, "7 to 27": 15}, "modes_that_carry_the_most_heat": [{"branch": 3, "at": "q = (1/13, 0, 0)", "equivalent_wavevectors": 4, "frequency_cm-1": 35, "speed_km_per_s": 5.4, "lifetime_ps": 31, "percent_of_heat": 5.2}, {"branch": 3, "at": "q = (1/13, 0, 1/3)", "equivalent_wavevectors": 8, "frequency_cm-1": 46, "speed_km_per_s": 5.3, "lifetime_ps": 14, "percent_of_heat": 3.5}, {"branch": 3, "at": "q = (0, 0, 1/3)", "equivalent_wavevectors": 2, "frequency_cm-1": 29, "speed_km_per_s": 5.0, "lifetime_ps": 49, "percent_of_heat": 3.0}, {"branch": 1, "at": "q = (1/13, 0, 1/3)", "equivalent_wavevectors": 8, "frequency_cm-1": 24, "speed_km_per_s": 2.8, "lifetime_ps": 41, "percent_of_heat": 2.9}, {"branch": 3, "at": "q = (1/13, 1/13, 0)", "equivalent_wavevectors": 4, "frequency_cm-1": 49, "speed_km_per_s": 5.2, "lifetime_ps": 19, "percent_of_heat": 2.5}, {"branch": 3, "at": "q = (1/13, 1/13, 1/3)", "equivalent_wavevectors": 8, "frequency_cm-1": 57, "speed_km_per_s": 5.2, "lifetime_ps": 11, "percent_of_heat": 2.5}, {"branch": 2, "at": "q = (1/13, 0, 0)", "equivalent_wavevectors": 4, "frequency_cm-1": 20, "speed_km_per_s": 3.0, "lifetime_ps": 42, "percent_of_heat": 2.2}, {"branch": 2, "at": "q = (1/13, 0, 1/3)", "equivalent_wavevectors": 8, "frequency_cm-1": 26, "speed_km_per_s": 3.0, "lifetime_ps": 26, "percent_of_heat": 2.2}], "heat_capacity_weighted_anharmonic_linewidth_percent_of_frequency": 4.1, "cubic_forces_at_classical_thermal_displacements_percent_of_harmonic": 16, "four_phonon_percent_of_heat_carrying_phonons_scattering": 7, "tunnelling_percent_of_conductivity": 9}, "ground_state": {"method": "r²SCAN", "program": "dft", "energy_above_hull_meV_per_atom": 1, "magnetic_order": "none"}, "notes_on_the_results": {"notes": ["The conductivity would be 7% higher without four-phonon scattering, and unchanged in the relaxation-time approximation.", "Our own correction for the longest sound waves, which phono3py's mesh samples poorly, gives 11% of the conductivity.", "The grains' walls are taken to scatter every phonon. The conductivity in grains includes 0.35 W/(m K) of tunnelling, which was calculated again with the walls' scattering added to the modes' widths. The values by axis within one grain include tunnelling.", "Tunnelling isn't calculated again for the mean values without four-phonon scattering and with one isotope of each element, but is held at 0.35 W/(m K).", "By the fitted force constants, the lowest optical mode at Γ is 73 cm⁻¹, moving the atoms mostly perpendicular to c, with 89% of its kinetic energy on La; and the lowest mode of the waves that double the cell, at the zone-boundary point q = (0, 0, 1), is 48 cm⁻¹, moving the atoms mostly perpendicular to c, with 78% of its kinetic energy on La and 16% on S. A mode can be low because its atoms are heavy, so these shares needn't show which atom is held most loosely.", "At 300 K its phonons are strongly damped. Heat then also shifts their frequencies, which is left out, and can change the value by a third or more.", "A separate calculation of its harmonic spectrum, by frozen waves, found no imaginary mode at its own wavevectors."]}, "run_times": {"this_property": ["Drawing of randomly displaced supercells: 1 s on 4 vCPUs (Intel Xeon).", "r²SCAN single point, 56 runs: from 8 s (27 atoms, 6 k-points) to 22 s (45 atoms, 6 k-points) on 4 vCPUs (AMD EPYC), summing to 15 min.", "r²SCAN single point, 34 runs: from 8 s to 14 s (both of those: 45 atoms, 2×2×2 k-mesh) on 16 vCPUs (AMD EPYC), summing to 6.1 min.", "r²SCAN DFPT permittivity and Born charges with their ground state (9 atoms, 100 k-points, further k-points of its own for the field's response): 11 s on 16 vCPUs (AMD EPYC).", "phono3py and FourPhonon, phonon Boltzmann transport with three-phonon scattering and randomly sampled four-phonon processes, after a fit of force constants to given forces (9 atoms, 1,014 three-phonon q-points): 2.8 min on 16 vCPUs (Intel Xeon).", "Together these used 3.4 vCPU-hours."]}}